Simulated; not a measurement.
{"formula": "Cd3In2Cl8", "space_group": "C2/m", "property": "orbital make-up of the electronic states", "method": {"name": "r²SCAN+rVV10, with Löwdin's projections of the states", "program": "our DFT code", "known_error": "In our tests on 61 crystals, our DFT code and VASP agreed within 0.05 eV on a centre and 1 point on a share nine times in ten, but another choice of orbitals often changes a share by 10 to 60% of itself, and typically moves a centre by 0.1 eV, or by 0.3 for an early metal's d and 0.7 for a metal's p."}, "notes": ["Our DFT code projects the states on free atoms' orbitals, made orthogonal by Löwdin's method, and our own script averages over energy, so counts and shares are approximate.", "A shell's centre is the mean energy of the middle 80% of its filled states, over all its element's atoms, and its marks are the means around their 10% and 90% points. Its count includes its share of the bonds, so a formally empty shell has one too.", "In our tests against measurement (in arXiv:1505.05245 and arXiv:2007.11150), r²SCAN put the d states of Zn and Cd 1.6 to 3.2 eV too high.", "Energies are from the valence-band top, and states are counted down to −17 eV. A shell may have gaps between its marks, so its centre is a mean and needn't be a level. Weight in a distant band can pull a mark far out, and the centre too.", "The shares of the highest filled and the lowest empty state are means over any states that are degenerate with them. Those within 0.3 eV can differ, since a flatter band nearby can outweigh that state.", "These states are calculated without spin–orbit coupling, which would split In 5p.", "The remaining notes are on the crystal's structure and ground state.", "The gap of a halide in r²SCAN+rVV10 is typically 25 to 35% too narrow, by our tests."], "caution": "Some of these results are doubtful; see the notes after them.", "values": {"filled_shells": {"Cd 4d": {"electrons_per_atom": 10.0, "centre_eV": -7.71, "lower_mark_eV": -7.9, "upper_mark_eV": -7.2}, "In 5s": {"electrons_per_atom": 2.0, "centre_eV": -1.76, "lower_mark_eV": -4.5, "upper_mark_eV": -0.1}, "In 5p": {"electrons_per_atom": 0.7, "centre_eV": null, "lower_mark_eV": null, "upper_mark_eV": -1.9}, "Cl 3p": {"electrons_per_atom": 5.6, "centre_eV": -2.68, "lower_mark_eV": -4.5, "upper_mark_eV": -1.5}}, "shares_within_0.3_eV_of_the_valence_band_top_percent": {"In 5s": 53, "Cl 3p": 43, "In 5p": 1, "Cd 4d": 1, "the rest": 2}, "shares_within_0.3_eV_of_the_conduction_band_bottom_percent": {"In 5p": 35, "Cl 3p": 12, "In 5s": 1, "the rest": 53}, "shares_of_the_highest_filled_state_percent": {"In 5s": 50, "Cl 3p": 47, "In 5p": 1, "Cd 4d": 1, "the rest": 2}, "shares_of_the_lowest_empty_state_percent": {"In 5p": 35, "Cl 3p": 9, "the rest": 56}}, "structure": {"cell": {"a": 15.332, "b": 7.699, "c": 6.709, "beta": 107.53}, "sites": [["Cd", "2a", 0, 0, 0], ["Cd", "4h", 0, 0.2578, 0.5], ["In", "4i", 0.2735, 0, 0.8383], ["Cl", "4i", 0.0995, 0, 0.4016], ["Cl", "4i", 0.3907, 0, 0.5536], ["Cl", "8j", 0.0981, 0.2384, 0.8935]], "relaxed_in": "r²SCAN+rVV10", "starting_structure": "a calculated one from the Alexandria database"}, "ground_state": {"method": "r²SCAN+rVV10", "program": "our DFT code", "energy_above_hull_meV_per_atom": 39, "magnetic_order": "none"}, "notes_on_the_results": {"notes": ["Part of In 5p lies far down, among the s bands, which pull its lower mark down to −15.1 eV, and can pull its centre too, which comes out at −5.47 eV, so neither is given as a value.", "The rest of the states lies in shells that aren't named, such as most elements' outer s, or in no orbital, as between the atoms. At the conduction-band bottom it is so large that the named shells are a poor description. Most metals' empty p shells aren't projected on, so their neighbours' counts and shares take in part of that weight."]}, "run_times": {"this_property": ["Our DFT code, r²SCAN+rVV10 single point with density of states (13 atoms, 4×4×4 k-mesh, 576-point k-mesh for the density of states): 56 s on 16 vCPUs (Intel Xeon)."]}}